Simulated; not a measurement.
{"formula": "Rh3Al16", "space_group": "Ccce", "property": "electric field gradients and quadrupole couplings", "method": {"name": "r²SCAN", "program": "dft", "known_error": "In our tests on 74 crystals, 83 quadrupole couplings of various elements lay typically 10% from the measured ones, and within 25% four times in five, though small ones can be far off."}, "notes": ["The gradients are for atoms at rest. Vzz is the tensor's principal value of largest size. A coupling is the size of eQVzz/h, for the isotope's tabulated quadrupole moment Q (Stone, IAEA, INDC(NDS)-0833, 2021). A site's number counts its element's sites in the structure's order."], "caution": "Some of these results are doubtful; see the notes after them.", "structure": {"origin_choice": 2, "cell": {"a": 6.375, "b": 30.791, "c": 6.365}, "sites": [["Rh", "4a", 0, 0.25, 0.25], ["Rh", "8f", 0, 0.0917, 0.25], ["Al", "8f", 0, 0.0115, 0.25], ["Al", "8f", 0, 0.1714, 0.25], ["Al", "16i", 0.1522, 0.1275, 0.5977], ["Al", "16i", 0.1543, 0.2169, 0.5959], ["Al", "16i", 0.1534, 0.0619, 0.9038]], "relaxed_in": "r²SCAN", "starting_structure": "a guess, made by putting other elements into another crystal's structure, and relaxing or resizing it with learned potentials"}, "values": {"sites": {"Rh1": {"Vzz_1e21_V_per_m2": 2.28, "asymmetry": 0.05}, "Rh2": {"Vzz_1e21_V_per_m2": 3.11, "asymmetry": 0.33}, "Al1": {"Vzz_1e21_V_per_m2": -4.03, "asymmetry": 0.38, "Vzz_axis": "along b (towards a neighbouring Rh)", "isotope": "27Al", "quadrupole_coupling_size_MHz": 14.3, "highest_NQR_line_MHz": 4.17}, "Al2": {"Vzz_1e21_V_per_m2": -4.53, "asymmetry": 0.01, "Vzz_axis": "along b (towards a neighbouring Rh)", "isotope": "27Al", "quadrupole_coupling_size_MHz": 16.1, "highest_NQR_line_MHz": 4.82}, "Al3": {"Vzz_1e21_V_per_m2": 1.16, "asymmetry": 0.4, "Vzz_axis": "towards a neighbouring Al", "isotope": "27Al", "quadrupole_coupling_size_MHz": 4.12, "highest_NQR_line_MHz": 1.2}, "Al4": {"Vzz_1e21_V_per_m2": 1.52, "asymmetry": 0.29, "Vzz_axis": "at 77° to its shortest bond (to Rh)", "isotope": "27Al", "quadrupole_coupling_size_MHz": 5.4, "highest_NQR_line_MHz": 1.59}, "Al5": {"Vzz_1e21_V_per_m2": 2.43, "asymmetry": 0.17, "Vzz_axis": "at 88° to its shortest bond (to Rh)", "isotope": "27Al", "quadrupole_coupling_size_MHz": 8.63, "highest_NQR_line_MHz": 2.57}}}, "ground_state": {"method": "r²SCAN", "program": "dft", "energy_above_hull_meV_per_atom": 3, "magnetic_order": "none"}, "notes_on_the_results": {"notes": ["By Löwdin's projections, Al1's p orbital along the axis of Vzz holds 0.81 electrons, and the two across it 0.65 each on average; Al2's p orbital along the axis of Vzz holds 0.83 electrons, and the two across it 0.64 each on average; Al5's p orbital along the axis of Vzz holds 0.61 electrons, and the two across it 0.74 each on average. These counts move charge from anions to cations, so they compare only between sites with like neighbours, and to about 0.03 electron. In our tests an imbalance of under 0.2 electron followed the gradient poorly.", "At Rh1 and Rh2, a coarser mesh of k-points may change the gradient by up to a quarter, or by 0.04 × 10²¹ V/m² where it is small."]}, "run_times": {"this_property": ["r²SCAN single point with electric field gradients, 2 runs (38 atoms): 14 s (160 k-points) and 16 s (100 k-points) on 16 vCPUs (AMD EPYC).", "r²SCAN single point (38 atoms, 144 k-points): 31 s on 16 vCPUs (AMD EPYC).", "Together these used 16 vCPU-minutes."]}}